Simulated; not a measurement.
{"formula": "Sc2TiCo5B2", "space_group": "P4/mbm", "property": "relaxed structure and formation energy", "method": {"name": "r²SCAN", "program": "dft", "known_error": "On magnetic metals in our tests, it missed measured formation enthalpies by 0.08 eV per atom and volumes by 2% on average. Its competing phases and elements may have used any of our builds. Put on one zero, their energies agreed within 0.13 meV per atom in nine of ten, but about one magnetic run in fifty ended in another state."}, "notes": ["A learned potential took the relaxation's first steps, and DFT finished it. No distortion of lower symmetry was looked for, except any that an order of spins or orbitals brings, so the crystal may be unstable against one.", "The hull is built from a list of measured and predicted phases of these elements, in the same method. Most of those were relaxed by a learned potential and then loosely by DFT, which in a few left the potential's cell as it was.", "In our tests the cohesive energies of 22 transition metals missed by 0.4 eV per atom on average, and a compound carries its elements' errors in proportion.", "The states at the Fermi level are averaged over about 0.1 eV.", "A label such as Co1 counts that element's sites, in the structure's order.", "Our list of phases has no other structure of this formula, so none was compared.", "r²SCAN puts the magnetic metals Cr, Fe and Co too low in energy beside many of their compounds, so one that has been made can seem unstable, most of all where that element is among its competing phases. In our tests, the formation energies of CoSb, Co₂P, Zr₂Co, HfCo₂, FeGe, FeSi and Cr₃Si lay about 0.1 to 0.2 eV per atom above measured ones, but those of Pt's alloys with Cr or Fe (CrPt₃, FePt, FePt₃ and Fe₃Pt) lay about as far below.", "r²SCAN can give a metal moments that are too large, or that the real one lacks, and can choose the wrong order."], "caution": "Some of these results are doubtful; see the notes after them.", "structure": {"cell": {"a": 8.77, "c": 2.964}, "sites": [["Sc", "4g", 0.1756, 0.6756, 0], ["Ti", "2a", 0, 0, 0], ["Co", "2c", 0, 0.5, 0.5], ["Co", "8j", 0.069, 0.2234, 0.5], ["B", "4g", 0.3804, 0.8804, 0]], "relaxed_in": "r²SCAN", "before_relaxation": {"source": "a calculated one from the Alexandria database", "space_group": "P4/mbm", "cell": {"a": 8.782, "c": 2.988}, "sites": [["Sc", "4g", 0.175, 0.675, 0], ["Ti", "2a", 0, 0, 0], ["Co", "2c", 0, 0.5, 0.5], ["Co", "8j", 0.0696, 0.2231, 0.5], ["B", "4g", 0.3803, 0.8803, 0]]}}, "values": {"formation_energy_eV_per_atom": -0.472, "energy_above_hull_meV_per_atom": 28, "cohesive_energy_eV_per_atom": 5.35, "band_gap_eV": 0.0, "states_at_fermi_level_per_eV_per_atom": 0.22, "unenhanced_sommerfeld_coefficient_mJ_per_K2_per_mol_of_atoms": 0.51, "density_g_per_cm3": 6.61, "volume_Å3_per_atom": 11.4, "magnetic_order": "ferrimagnetic", "kind_of_order_is_decided_in_this_method": false, "net_moment_μB_per_formula_unit": 0.24, "dimensions_of_bonding": 3, "is_polar": false, "nearest_neighbours_Å": {"Co–B": 2.07, "Ti–Co": 2.53, "Sc–B": 2.54}, "neighbours": {"Sc": "3 B (1 at 2.54 and 2 at 2.64 Å), 10 Co (2 at 2.63, 4 at 2.72 and 4 at 2.75 Å), 2 Sc at 2.96 Å and 2 Ti at 3.24 Å", "Ti": "8 Co at 2.53 Å, 2 Ti at 2.96 Å and 4 Sc at 3.24 Å", "Co1": "4 B at 2.10 Å, 4 Co at 2.50 Å and 4 Sc at 2.63 Å", "Co2": "2 B at 2.07 Å (91° apart), 2 Co at 2.50 and 2.58 Å, 2 Ti at 2.53 Å and 4 Sc (2 at 2.72 and 2 at 2.75 Å)", "B": "6 Co (4 at 2.07 and 2 at 2.10 Å) and 3 Sc (1 at 2.54 and 2 at 2.64 Å)"}, "lowest_mixture_of_other_formulas": [{"formula": "ScCo2", "space_group": "Fd-3m", "share_of_atoms": 0.6, "formation_energy_eV_per_atom": -0.275, "structure_is_from": "the Materials Project"}, {"formula": "TiB2", "space_group": "P6/mmm", "share_of_atoms": 0.3, "formation_energy_eV_per_atom": -1.115, "structure_is_from": "the Materials Project"}, {"formula": "Co", "share_of_atoms": 0.1}], "energy_above_that_mixture_meV_per_atom": 28}, "notes_on_the_results": {"notes": ["Another order lies about as low in the rougher runs, and the net moment is small, so the kind of order isn't decided.", "The formation energy is relative to hcp Sc (ferromagnetic in r²SCAN, unlike the real metal; the moments lower that metal by about 40 meV per Sc atom), ω-Ti (lower in r²SCAN than its usual form), ferromagnetic fcc Co (lower in r²SCAN than its usual form) and α-rhombohedral B.", "The relaxed crystal is itself among the listed phases, one from Alexandria.", "Its electrons could fill whole bands, but these overlap the next by at least 1.40 eV."]}, "run_times": {"relaxation_and_ground_state": ["The learned potential PET-OMat, first guess at the structure, which DFT may not use (20 atoms): 10 s on 4 vCPUs (Intel Xeon).", "r²SCAN single point (20 atoms, 40 k-points, spin-polarised): 5.3 min on 4 vCPUs (AMD EPYC).", "r²SCAN single point, 4 runs (40 atoms, 128 k-points, spin-polarised, light settings): 82 s to 2.1 min each on 16 vCPUs (AMD EPYC), summing to 7.1 min.", "r²SCAN relaxation, 4 runs (20 atoms, 162 k-points, spin-polarised): from 22 s to 73 s (both of those: 5 steps) on 16 vCPUs (AMD EPYC), summing to 2.9 min.", "r²SCAN single point (20 atoms, 224 k-points, light settings): 17 s on 4 vCPUs (AMD EPYC).", "r²SCAN single point, 78 runs (20 atoms, spin-polarised): from 13 s (256 k-points, light settings) to 96 s (384 k-points) on 16 vCPUs, summing to 45 min.", "r²SCAN single point with band energies (20 atoms, 384 k-points, bands at 195 k-points, spin-polarised): 1.9 min on 16 vCPUs (AMD EPYC).", "Together these used 15 vCPU-hours."]}}